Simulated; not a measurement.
{"formula": "MgHg2S3", "space_group": "Imm2", "property": "Seebeck coefficient against doping and temperature", "of": {"carriers": "electrons"}, "method": {"name": "Boltzmann equation at a constant relaxation time, on HSE06's bands with spin–orbit coupling, as our own script fitted them to its levels and r²SCAN's", "program": "The DFT code and BoltzTraP2 26.3.1", "known_error": "In our tests on 16 doped crystals with gaps under 1 eV in r²SCAN, it missed 66 measured coefficients by 20 μV/K in the median, and nine in ten by under 70."}, "notes": ["BoltzTraP2 interpolated the bands from 372 k-points that symmetry leaves distinct, and misses further points near the edges by about 2 meV.", "Each mass is that of one parabolic band with as many electrons and the same conductivity or Seebeck coefficient.", "The values without an axis are for grains of all orientations side by side.", "While one sign of carrier conducts, the coefficient depends on how the relaxation time changes with energy, and not on its length. The second set of values has scattering in proportion to the density of states, which in doped crystals missed measurements by more, nearly always falling short, and sometimes had the wrong sign.", "The highest power factor is sought among the dopings of 10¹⁷ to 10²¹ per cm³ that give the coefficient the carriers' own sign, and leave the Fermi level within 0.5 eV of the gap.", "Doping only moves the Fermi level in the static crystal's bands, which is crude at 10²¹ per cm³. Phonon drag and polarons are left out, and whether the crystal can be so doped or so heated isn't calculated.", "The remaining notes are on the crystal's structure and ground state.", "Without spin–orbit coupling, a narrow gap in r²SCAN+rVV10 of a compound of Sb, Te, Hg or Tl can be too wide as well as too narrow."], "caution": "Some of these results are doubtful; see the notes after them.", "values": {"net_doping_per_cm3": [1e+18, 1e+19, 1e+20, 1e+21], "seebeck_coefficient_microvolt_per_K": {"300 K": [-260, -99, -27, null], "600 K": [-351, -169, -53, null], "900 K": [-408, -218, -79, null]}, "seebeck_coefficient_with_scattering_by_density_of_states_microvolt_per_K": {"300 K": [-209, -63, -8, null], "600 K": [-296, -119, -18, null], "900 K": [-348, -161, -31, null]}, "seebeck_coefficient_by_axis_microvolt_per_K": {"a": {"300 K": [-260, -98, -27, null], "600 K": [-351, -168, -53, null], "900 K": [-407, -218, -79, null]}, "b": {"300 K": [-260, -99, -27, null], "600 K": [-351, -168, -53, null], "900 K": [-408, -218, -79, null]}, "c": {"300 K": [-261, -99, -27, null], "600 K": [-352, -169, -54, null], "900 K": [-409, -219, -79, null]}}, "conductivity_over_relaxation_time_1e18_per_ohm_m_s": {"300 K": [0.17, 1.6, 12, null], "600 K": [0.16, 1.5, 11, null], "900 K": [0.14, 1.4, 11, null]}, "conductivity_over_relaxation_time_by_axis_1e18_per_ohm_m_s": {"a": {"300 K": [0.18, 1.7, 13, null], "600 K": [0.17, 1.6, 12, null], "900 K": [0.16, 1.5, 12, null]}, "b": {"300 K": [0.16, 1.5, 11, null], "600 K": [0.15, 1.4, 11, null], "900 K": [0.14, 1.3, 11, null]}, "c": {"300 K": [0.16, 1.5, 11, null], "600 K": [0.15, 1.4, 11, null], "900 K": [0.14, 1.3, 11, null]}}, "undoped_seebeck_coefficient_microvolt_per_K": {"900 K": -555}, "undoped_seebeck_coefficient_with_scattering_by_density_of_states_microvolt_per_K": {"900 K": -844}, "undoped_seebeck_coefficient_by_axis_microvolt_per_K": {"a": {"900 K": -379}, "b": {"900 K": -748}, "c": {"900 K": -606}}, "undoped_conductivity_over_relaxation_time_1e18_per_ohm_m_s": {"900 K": 0.00046}, "undoped_conductivity_over_relaxation_time_by_axis_1e18_per_ohm_m_s": {"a": {"900 K": 0.00056}, "b": {"900 K": 0.00039}, "c": {"900 K": 0.00042}}, "undoped_carriers_of_each_sign_per_cm3": {"900 K": 2600000000000000.0}, "fermi_level_above_the_conduction_band_bottom_eV": {"300 K": [-0.01, 0.09, 0.4, null], "600 K": [-0.08, 0.07, 0.39, null], "900 K": [-0.17, 0.03, 0.37, null]}, "conductivity_mass_in_electron_masses": {"300 K": [0.17, 0.18, 0.24, null], "600 K": [0.18, 0.19, 0.25, null], "900 K": [0.2, 0.2, 0.25, null]}, "seebeck_mass_in_electron_masses": {"300 K": [0.16, 0.16, 0.19, null], "600 K": [0.17, 0.17, 0.19, null], "900 K": [0.17, 0.17, 0.2, null]}, "highest_power_factor_over_relaxation_time_1e10_W_per_m_K2_s": {"300 K": 1.6, "600 K": 4.3, "900 K": 7.8}, "doping_at_that_power_factor_per_cm3": {"300 K": 6e+18, "600 K": 2e+19, "900 K": 3e+19}, "seebeck_coefficient_at_that_power_factor_microvolt_per_K": {"300 K": -130, "600 K": -135, "900 K": -135}, "gap_of_these_bands_eV": 1.53}, "structure": {"cell": {"a": 4.125, "b": 12.313, "c": 5.781}, "sites": [["Mg", "2a", 0, 0, 0], ["Hg", "4d", 0, 0.3348, 0.0057], ["S", "2b", 0, 0.5, 0.2739], ["S", "4d", 0, 0.161, 0.2455]], "relaxed_in": "r²SCAN+rVV10", "starting_structure": "a calculated one from the Alexandria database"}, "ground_state": {"method": "r²SCAN+rVV10", "program": "dft", "energy_above_hull_meV_per_atom": 54, "magnetic_order": "none"}, "notes_on_the_results": {"notes": ["The bands are r²SCAN's, corrected by a fit to HSE06's own levels at 51 k-points. Near the edges the fit misses a point that is left out of it by about 4 meV, on average.", "The bands have a gap of 1.53 eV, against a gap of 0.96 eV in r²SCAN with spin–orbit coupling.", "Within 0.3 eV of their bottom, the conduction bands have minima at Γ (one valley).", "The undoped values hang on the gap, and the coefficient above all on the assumption that electrons and holes have the same relaxation time. At 900 K they hold only for a perfect crystal, since a real one's defects can outnumber so few carriers. At 900 K the coefficient can be tens of μV/K off, since the sums count no state over 18 kT from the Fermi level. At 300 and 600 K the gap is too wide for the sums to give them.", "A null Seebeck coefficient at one doping is where the Fermi level would lie over 0.5 eV beyond the gap, which wasn't calculated."]}, "run_times": {"this_property": ["r²SCAN single point, 2 runs (6 atoms): 4 s (64 k-points) and 12 s (243 k-points) on 4 vCPUs (Intel Xeon 6975P-C).", "r²SCAN single point with band energies (6 atoms, 144 k-points, bands at 162 k-points): 7 s on 16 vCPUs (AMD EPYC).", "r²SCAN single point with band energies (6 atoms, 144 k-points, bands at 4 k-points): 7 s on 4 vCPUs (Intel Xeon Platinum 8488C).", "r²SCAN+SOC single point with band energies, 7 runs (6 atoms, 135 k-points): from 10 s (bands at 15 k-points) to 28 s (bands at 146 k-points) on 16 vCPUs (AMD EPYC), summing to 1.9 min.", "Gaussian-process model of a hybrid's correction to the bands, 3 runs: 1 to 4 s each on 4 vCPUs (AMD EPYC), summing to 8 s.", "HSE06+SOC single point with band energies, 2 runs (6 atoms, 48 k-points, light settings): 1.8 min (bands at 20 k-points) and 1.8 min (bands at 16 k-points) on 16 vCPUs (AMD EPYC).", "BoltzTraP2, band interpolation and Boltzmann transport (6 atoms, 10 bands, 372 irreducible k-points): 17 s on 4 vCPUs (AMD EPYC).", "BoltzTraP2, band interpolation and search for valleys (6 atoms, 10 bands, 372 irreducible k-points): 15 s on 4 vCPUs (AMD EPYC).", "Together these used 92 vCPU-minutes."]}}